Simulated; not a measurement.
{"material": "HfO2 with Mg on 3.12% of the cation sites and compensating vacancies on 1.56% of the O sites, as a (001) film at +3% biaxial strain", "series": ["Fluorite oxides with 1 Mg on cation sites and 1 anion vacancy, in a cell of 32 formula units, as a (001) film at +3% strain: the host changes", "HfO2 with 1 X on cation sites and 1 anion vacancy, in a cell of 32 formula units, as a (001) film at +3% strain: the element X changes", "HfO2 with 1 Mg on cation sites and 1 anion vacancy, in a cell of 32 formula units, as a (001) film: the strain changes"], "method": "Plane-wave PAW DFT in our DFT code, with static nuclei, in a neutral periodic cell of 32 formula units, Hf31MgO63. Structures were searched with the learned potential PET-MAD, which also proposed the steps, and relaxed on r²SCAN+rVV10's forces at the k-point (¼, ¼, ¼). Values in r²SCAN, PBEsol and LDA are each relaxed again in that functional, on its own lattice, and HSE06's are single points on the r²SCAN+rVV10 structures. Energies, gaps and charges are taken on four k-points that include Γ, after a search for lower electronic states, which also tries spin in the main method, and in the others if the gap is narrow. A gap is between the last filled and the first empty level there, a defect's included. The smooth cutoff is centred at 570 eV, or 510 eV in HSE06. The film is a bulk cell with no surfaces, whose plane is held at this strain from the same composition's stress-free polar phase (positive is tensile). It can stretch and shear out of that plane. The polar phase's long axis is a, its polar and spacer layers alternate along b, and its polar axis is c. Space groups are those of the pure oxides. Each phase was tested for a plateau by relaxing its atoms further, towards 0.001 eV/Å, and then its cell if they moved, and any fall of over 0.5 meV per formula unit was kept. The cations are in one fixed quasi-random arrangement. Coordinations are Hoppe's effective ones, with their weighted bond lengths. PET-MAD tried each compensating vacancy or guest anion on each site in turn, separately in each stress-free phase. The search for the tetragonal phase leans against forms in which Hf and Zr lose their eighth bond, and of two searches for a sevenfold phase, one that keeps it whole is preferred to one that half collapses. Each rival phase is clamped to the same plane, in the lowest of the orientations that fit it best. The polar phase has the film's named orientation, and is listed again in its own lowest one, which is the fair match for its rivals. Lattices are in the first one's axes. The orientations that are tried follow the pure phase's shape and symmetry, so with dopants or vacancies an untried one can lie lower. The other methods keep the main one's orientations, which needn't be their lowest, as the functionals differ in how far they favour a denser one. A phase that wasn't found may last in an orientation that fits less well. Two cells' levels are lined up by the mean electrostatic potential at their O atoms. There is no vibrational, surface or interface energy.", "known_errors": ["The checks against measurements give mean differences, for r²SCAN+rVV10 unless another method is named. Our marks were set beforehand. A value's is in brackets, and changes between compositions or stresses have to be within 50% of their size, with 80% going the right way.", "The polar phase's lattice constants, against measured ones of HfO2 with Ce, Y or Zr and of ZrO2: 0.6% off on 16 values (mark 1%). This met our marks.", "The HSE06 gap, against a film of Hf0.5Zr0.5O2: 6% too high on 1 value (mark 10%). This met our marks.", "The tetragonal phase's energy over the monoclinic's at 0 K, against the heats of that change in hot HfO2 and ZrO2: 28% too high on 2 values (mark 30%); the change is 98% off. This missed our marks.", "Whether the dopants with which one lab found a high remanent polarisation (Y, La, Sr, Ba, Nd, Sm and Er) favour polar over monoclinic HfO2, at 6.25%, more than those with a low one (Al, Ga, In, Mg, Co and Ni): 42 of 42 pairs go the right way. This met our marks. The order within either group wasn't tested.", "Which way HfO2's phases move with more Y, Sr, Ba, Mg or Ce, against experiment: 5 of 6 go the right way. This met our marks. The wrong one is Mg's.", "Other dopants weren't checked, nor the effects of vacancies or strain.", "VASP's r²SCAN+rVV10 differs by 6% on 23 energies (of 36 meV per formula unit on average).", "In undoped crystals, on 33 energies (of 47 meV per formula unit on average), the differences from the RPA are 6% for r²SCAN+rVV10, 33% for r²SCAN, 13% for PBEsol, 35% for LDA and 50% for HSE06.", "A doped cell's stress-free phases are searched twice, the second time harder. So a lower form may remain.", "Another quasi-random arrangement of the dopants changed 84 energies between phases by 24% on average, and 28 meV per formula unit at most."], "doubts": ["Some of these results are doubtful; see the notes after them."], "energy_over_the_polar_phase_meV_per_formula_unit": {"monoclinic (P2₁/c)": {"r²SCAN+rVV10": -110.9, "PBEsol": -123.5, "LDA": -117.6, "HSE06": -123.3, "methods_agree_on_the_sign": "yes among these, but the polar phase isn't kept in r²SCAN"}, "antipolar orthorhombic (Pbca)": {"r²SCAN+rVV10": -32.3, "PBEsol": -28.6, "LDA": -35.4, "HSE06": -16.0, "methods_agree_on_the_sign": "yes among these, but the polar phase isn't kept in r²SCAN"}, "best-oriented polar": {"r²SCAN+rVV10": -26.4, "PBEsol": -24.0, "LDA": -24.4, "HSE06": -21.8, "methods_agree_on_the_sign": "yes among these, but the polar phase isn't kept in r²SCAN"}}, "lowest_of_these": {"r²SCAN+rVV10": "monoclinic", "PBEsol": "monoclinic", "LDA": "monoclinic", "HSE06": "monoclinic"}, "changes": {"from": "HfO2 with Mg on 3.12% of the cation sites and compensating vacancies on 1.56% of the O sites, as a (001) film at 0% biaxial strain", "the monoclinic (P2₁/c) phase's energy over that of the polar phase in the film's named orientation, in meV per formula unit": {"r²SCAN+rVV10": -72.0, "PBEsol": -70.2, "LDA": -74.0, "HSE06": -65.7, "methods_agree_on_the_sign": "yes among these, but the polar phase isn't kept in r²SCAN"}, "the antipolar orthorhombic (Pbca) phase's energy over that of the polar phase in the film's named orientation, in meV per formula unit": {"r²SCAN+rVV10": -17.4, "PBEsol": -16.3, "LDA": -21.4, "HSE06": -4.8, "methods_agree_on_the_sign": "yes among these, but the polar phase isn't kept in r²SCAN"}, "the best-oriented polar phase's energy over that of the polar phase in the film's named orientation, in meV per formula unit": {"r²SCAN+rVV10": -26.4, "PBEsol": -24.0, "LDA": -24.4, "HSE06": -21.8, "methods_agree_on_the_sign": "yes among these, but the polar phase isn't kept in r²SCAN"}, "the polar phase's gap, in eV": {"r²SCAN+rVV10": -0.01, "PBEsol": 0.02, "LDA": -0.05, "HSE06": 0.01, "methods_agree_on_the_sign": "too close to tell among these, but the polar phase isn't kept in r²SCAN"}, "the polar phase's last filled and first empty levels, in eV": {"HSE06": [-0.06, -0.05]}}, "phases": {"polar orthorhombic (Pca2₁)": {"search": "PET-MAD relaxed 17 starts, of which 17 kept this phase, and r²SCAN+rVV10 refined 1.", "r²SCAN+rVV10": {"a_b_c_A": [5.379, 5.166, 4.978], "angles_deg": [90.0, 89.6, 90.0], "volume_per_cation_site_A3": 34.59, "by_element": {"Mg": {"coordination": 5.0, "bond_A": 2.083, "bader_charge_e": 1.76}, "Hf": {"coordination": 6.4, "bond_A": 2.139, "bader_charge_e": 2.73}, "O": {"coordination": 3.3, "bond_A": 2.139, "bader_charge_e": -1.37}}, "mean_anion_shifts_from_fluorite_A": {"tetragonal_along_a": 0.387, "polar_along_c": 0.229, "antipolar_along_c": 0.258}, "mean_stress_in_the_plane_GPa": 11.3, "rms_shift_from_the_pure_phase_A": 0.12}, "PBEsol": {"a_b_c_A": [5.377, 5.166, 4.974], "angles_deg": [90.0, 89.6, 90.0]}, "LDA": {"a_b_c_A": [5.329, 5.124, 4.919], "angles_deg": [90.0, 89.8, 90.0]}, "gap_eV": {"r²SCAN+rVV10": 4.18, "PBEsol": 3.79, "LDA": 3.68, "HSE06": 5.38}, "lowest_sites_found": [{"what": "anion vacancy", "bonded_sites": ["Hf", "Hf", "Mg"], "nearest_dopant_A": 2.1}]}, "monoclinic (P2₁/c)": {"search": "PET-MAD relaxed 18 starts, of which 18 kept this phase, and r²SCAN+rVV10 refined 2.", "r²SCAN+rVV10": {"a_b_c_A": [5.379, 5.166, 5.077], "angles_deg": [89.8, 99.7, 90.0], "volume_per_cation_site_A3": 34.77, "by_element": {"Mg": {"coordination": 5.7, "bond_A": 2.126, "bader_charge_e": 1.77}, "Hf": {"coordination": 6.6, "bond_A": 2.127, "bader_charge_e": 2.72}, "O": {"coordination": 3.4, "bond_A": 2.13, "bader_charge_e": -1.37}}, "mean_stress_in_the_plane_GPa": 4.0}, "r²SCAN": {"a_b_c_A": [5.396, 5.178, 5.091], "angles_deg": [89.8, 99.7, 90.0]}, "PBEsol": {"a_b_c_A": [5.377, 5.166, 5.077], "angles_deg": [89.8, 99.9, 90.0]}, "LDA": {"a_b_c_A": [5.329, 5.124, 5.032], "angles_deg": [89.8, 100.0, 90.0]}, "gap_eV": {"r²SCAN+rVV10": 4.48, "r²SCAN": 4.57, "PBEsol": 4.01, "LDA": 3.95, "HSE06": 5.64}, "last_filled_and_first_empty_levels'_shifts_from_the_polar_phase_eV": {"HSE06": [0.06, 0.33]}, "lowest_sites_found": [{"what": "anion vacancy", "bonded_sites": ["Hf", "Hf", "Mg"], "nearest_dopant_A": 2.1}]}, "antipolar orthorhombic (Pbca)": {"search": "PET-MAD relaxed 17 starts, of which 17 kept this phase, and r²SCAN+rVV10 refined 1.", "r²SCAN+rVV10": {"a_b_c_A": [5.379, 5.166, 4.879], "angles_deg": [90.0, 89.6, 90.0], "volume_per_cation_site_A3": 33.89, "by_element": {"Mg": {"coordination": 5.7, "bond_A": 2.161, "bader_charge_e": 1.77}, "Hf": {"coordination": 6.7, "bond_A": 2.148, "bader_charge_e": 2.73}, "O": {"coordination": 3.4, "bond_A": 2.147, "bader_charge_e": -1.37}}, "mean_stress_in_the_plane_GPa": 10.7}, "r²SCAN": {"a_b_c_A": [5.396, 5.178, 4.898], "angles_deg": [90.1, 89.6, 90.0]}, "PBEsol": {"a_b_c_A": [5.377, 5.166, 4.878], "angles_deg": [90.1, 89.6, 90.0]}, "LDA": {"a_b_c_A": [5.329, 5.124, 4.831], "angles_deg": [90.0, 89.6, 90.0]}, "gap_eV": {"r²SCAN+rVV10": 4.45, "r²SCAN": 4.62, "PBEsol": 3.98, "LDA": 3.84, "HSE06": 5.62}, "last_filled_and_first_empty_levels'_shifts_from_the_polar_phase_eV": {"HSE06": [-0.01, 0.23]}, "lowest_sites_found": [{"what": "anion vacancy", "bonded_sites": ["Hf", "Hf", "Mg"], "nearest_dopant_A": 2.0}]}, "tetragonal (P4₂/nmc)": {"search": "PET-MAD relaxed 1 start, of which 0 kept this phase, and r²SCAN+rVV10 refined 1.", "not_found": "In r²SCAN+rVV10 it relaxed to a structure nearer to the monoclinic phase. It ended 0.08 Å rms from the pure monoclinic phase, with 0 atoms over 0.7 Å from its sites, and 8% of the way to the tetragonal phase. That end lies at -109.1 meV per formula unit from the polar phase."}, "non-polar orthorhombic (Pbcn)": {"search": "PET-MAD relaxed 2 starts, of which 0 kept this phase, and r²SCAN+rVV10 refined 1.", "not_found": "In r²SCAN+rVV10 it relaxed to a structure nearer to the polar phase. It ended 0.10 Å rms from the pure polar phase, with 0 atoms over 0.7 Å from its sites, and 13% of the way to the Pbcn phase. That end lies at -26.4 meV per formula unit from the polar phase."}, "best-oriented polar": {"search": "PET-MAD relaxed 18 starts, of which 18 kept this phase, and r²SCAN+rVV10 refined 1.", "r²SCAN+rVV10": {"a_b_c_A": [5.379, 5.166, 4.933], "angles_deg": [89.9, 89.7, 90.0], "volume_per_cation_site_A3": 34.27, "by_element": {"Mg": {"coordination": 5.0, "bond_A": 2.09, "bader_charge_e": 1.77}, "Hf": {"coordination": 6.5, "bond_A": 2.136, "bader_charge_e": 2.73}, "O": {"coordination": 3.3, "bond_A": 2.135, "bader_charge_e": -1.37}}, "mean_stress_in_the_plane_GPa": 8.7}, "r²SCAN": {"a_b_c_A": [5.396, 5.178, 4.955], "angles_deg": [90.0, 89.7, 90.0]}, "PBEsol": {"a_b_c_A": [5.377, 5.166, 4.931], "angles_deg": [89.9, 89.7, 90.0]}, "LDA": {"a_b_c_A": [5.329, 5.124, 4.88], "angles_deg": [89.9, 89.7, 90.0]}, "gap_eV": {"r²SCAN+rVV10": 4.25, "r²SCAN": 4.38, "PBEsol": 3.84, "LDA": 3.76, "HSE06": 5.44}, "last_filled_and_first_empty_levels'_shifts_from_the_polar_phase_eV": {"HSE06": [-0.01, 0.05]}}}, "r²SCAN+rVV10_structure_of_the_polar_phase": {"cell_A": [[10.759, 0.0, 0.0], [0.0, 10.331, 0.0], [0.062, -0.007, 9.957]], "fractional_positions": {"Mg": "0.0387 0.0266 0.0217", "Hf": "0.0150 0.0057 0.4997; 0.9859 0.2387 0.2465; 0.9851 0.2406 0.7526; 0.0183 0.5062 0.0054; 0.0183 0.5005 0.4946; 0.9848 0.7445 0.2476; 0.9876 0.7312 0.7299; 0.2325 0.0061 0.2522; 0.2270 0.0063 0.7565; 0.2648 0.2425 0.9978; 0.2652 0.2408 0.5015; 0.2360 0.5086 0.2487; 0.2328 0.5060 0.7506; 0.2632 0.7489 0.0005; 0.2676 0.7454 0.5007; 0.5158 0.0092 0.9983; 0.5172 0.0088 0.4978; 0.4828 0.2426 0.2501; 0.4838 0.2418 0.7472; 0.5106 0.5026 0.0024; 0.5154 0.5067 0.5018; 0.4831 0.7428 0.2505; 0.4817 0.7448 0.7497; 0.7393 0.0100 0.2424; 0.7354 0.0100 0.7455; 0.7678 0.2436 0.9993; 0.7680 0.2439 0.4989; 0.7344 0.5034 0.2519; 0.7332 0.5080 0.7513; 0.7454 0.7387 0.0084; 0.7632 0.7446 0.4979", "O": "0.1465 0.1480 0.1326; 0.1088 0.1400 0.3775; 0.1394 0.1370 0.6254; 0.1149 0.1515 0.8766; 0.0694 0.4084 0.1775; 0.1840 0.4056 0.4250; 0.0692 0.4056 0.6732; 0.1838 0.4113 0.9281; 0.1402 0.6418 0.1219; 0.1088 0.6386 0.3716; 0.1385 0.6405 0.6214; 0.0985 0.6408 0.8711; 0.0726 0.9058 0.1853; 0.1835 0.9078 0.4309; 0.0647 0.9046 0.6772; 0.1701 0.9030 0.9252; 0.3927 0.1102 0.1217; 0.3597 0.1113 0.3726; 0.3917 0.1120 0.6206; 0.3593 0.1082 0.8722; 0.3213 0.3468 0.1739; 0.4323 0.3435 0.4271; 0.3180 0.3442 0.6765; 0.4313 0.3426 0.9232; 0.3887 0.6103 0.1240; 0.3592 0.6113 0.3739; 0.3897 0.6108 0.6237; 0.3518 0.6148 0.8729; 0.3213 0.8451 0.1754; 0.4319 0.8453 0.4250; 0.3168 0.8443 0.6775; 0.4308 0.8467 0.9248; 0.6414 0.1388 0.1195; 0.6110 0.1393 0.3691; 0.6401 0.1418 0.6199; 0.6064 0.1391 0.8703; 0.5691 0.4039 0.1756; 0.6814 0.4065 0.4263; 0.5692 0.4089 0.6782; 0.6835 0.4123 0.9282; 0.6335 0.6359 0.1297; 0.6076 0.6408 0.3771; 0.6411 0.6418 0.6272; 0.6001 0.6396 0.8786; 0.5749 0.9000 0.1675; 0.6835 0.9062 0.4192; 0.5692 0.9066 0.6723; 0.6907 0.9063 0.9207; 0.8909 0.1148 0.1180; 0.8610 0.1088 0.3703; 0.8910 0.1122 0.6193; 0.8518 0.1219 0.8634; 0.8207 0.3448 0.1758; 0.9313 0.3427 0.4221; 0.8174 0.3468 0.6729; 0.9294 0.3543 0.9209; 0.8857 0.6107 0.1165; 0.8561 0.6128 0.3689; 0.8900 0.6036 0.6169; 0.8512 0.6479 0.8650; 0.8252 0.8469 0.1614; 0.9319 0.8412 0.4252; 0.8236 0.8463 0.6735"}}, "notes_on_the_results": {"doubts": ["In r²SCAN, the polar phase relaxed to a structure nearer to the monoclinic phase. It ended 0.08 Å rms from the pure monoclinic phase, with 0 atoms over 0.7 Å from its sites, and 9% of the way to the tetragonal phase."]}, "run_times": ["one phase's search with PET-MAD, and its r²SCAN+rVV10 relaxations in our DFT code, 5 runs (95 atoms): 520 to 981 s each on 4 vCPUs (AMD EPYC).", "one phase's search with PET-MAD, and its r²SCAN+rVV10 relaxations in our DFT code, 5 runs (95 atoms): 533 to 1,106 s each on 8 vCPUs (AMD EPYC).", "tighter r²SCAN+rVV10 relaxations of the phases in our DFT code, 5 runs (95 atoms): 55 to 152 s each on 8 vCPUs (AMD EPYC, Intel Xeon).", "one phase's r²SCAN+rVV10 relaxations in our DFT code as a clamped film, with starts and steps from PET-MAD, 6 runs (95 atoms): 156 to 448 s each on 8 vCPUs (AMD EPYC, Intel Xeon).", "r²SCAN+rVV10 single points in our DFT code, with a search for lower electronic states and Bader charges (95 atoms): 2,357 s on 8 vCPUs (Intel Xeon).", "the phases, bands and saddle relaxed again in r²SCAN, in our DFT code, with steps from PET-MAD (95 atoms): 529 s on 8 vCPUs (AMD EPYC).", "tighter r²SCAN relaxations of the phases in our DFT code (95 atoms): 191 s on 8 vCPUs (AMD EPYC).", "r²SCAN single points in our DFT code, with a search for lower electronic states (95 atoms): 349 s on 8 vCPUs (AMD EPYC).", "the phases, bands and saddle relaxed again in PBEsol, in our DFT code, with steps from PET-MAD (95 atoms): 1,546 s on 8 vCPUs (AMD EPYC).", "tighter PBEsol relaxations of the phases in our DFT code (95 atoms): 550 s on 8 vCPUs (Intel Xeon).", "PBEsol single points in our DFT code, with a search for lower electronic states (95 atoms): 207 s on 8 vCPUs (AMD EPYC).", "the phases, bands and saddle relaxed again in LDA, in our DFT code, with steps from PET-MAD (95 atoms): 3,094 s on 8 vCPUs (Intel Xeon).", "tighter LDA relaxations of the phases in our DFT code (95 atoms): 158 s on 8 vCPUs (AMD EPYC).", "LDA single points in our DFT code, with a search for lower electronic states (95 atoms): 322 s on 8 vCPUs (Intel Xeon).", "HSE06 single points in our DFT code, with a search for lower electronic states (95 atoms): 4,288 s on 16 vCPUs (Intel Xeon).", "HSE06 single points in our DFT code, with a search for lower electronic states, 2 runs (95 atoms): 14 s each on one H100."]}